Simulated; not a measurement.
{"formula": "LiAmSiO4", "space_group": "P2_1/c", "property": "orbital make-up of the electronic states", "method": {"name": "r²SCAN, with Löwdin's projections of the states", "program": "our DFT code", "known_error": "In our tests on 61 crystals, our DFT code and VASP agreed within 0.05 eV on a centre and 1 point on a share nine times in ten, but another choice of orbitals often changes a share by 10 to 60% of itself, and typically moves a centre by 0.1 eV, or by 0.3 for an early metal's d and 0.7 for a metal's p."}, "notes": ["Our DFT code projects the states on free atoms' orbitals, made orthogonal by Löwdin's method, and our own script averages over energy, so counts and shares are approximate.", "A shell's centre is the mean energy of the middle 80% of its filled states, over all its element's atoms, and its marks are the means around their 10% and 90% points. Its count includes its share of the bonds, so a formally empty shell has one too.", "What a shell has below the lowest energy that is counted, as in the 2s bands of N, O and F, is left out, so its count can be short.", "Energies are from the valence-band top, and states are counted down to −12 eV. A shell may have gaps between its marks, so its centre is a mean and needn't be a level. Weight in a distant band can pull a mark far out, and the centre too.", "In reality the 5f states of Am are much changed by spin–orbit coupling and by correlation, which are left out, so their figures are only a rough guide.", "The shares of the highest filled and the lowest empty state are means over any states that are degenerate with them. Those within 0.3 eV can differ, since a flatter band nearby can outweigh that state.", "The rest of the states lies in shells that aren't named, such as most elements' outer s, or in no orbital, as between the atoms. Most metals' empty p shells aren't projected on, so their neighbours' counts and shares take in part of that weight.", "The d shell of Am is wide enough to take in part of the neighbours' states, so its weight in the filled states can be too high.", "The remaining notes are on the crystal's structure and ground state.", "Nearly all the compounds of Am from which the hull is built are copies of like elements' compounds, so a missing competing phase is likelier than usual.", "A partly filled 5f shell has several states in r²SCAN, and a calculation can end in one that is up to 0.1 eV per atom above the lowest, with another gap and another ranking of the magnetic orders. In our tests against measurement, r²SCAN bound trivalent americium too weakly, by about 0.8 eV for each Am atom, and tetravalent by 0.4. So it can make americium divalent where it really isn't.", "The ground state's moments on americium are the spins alone, without the orbital moments that spin–orbit coupling brings. In trivalent americium, the usual kind, the orbital moment cancels the spin, so americium may really have no moment.", "r²SCAN puts the filled 5f levels of americium too high and the empty ones too low, so the real gap may be much wider than r²SCAN's, as it was by 1.5 to 2 eV in our tests of three dioxides.", "The ground state's two gaps alone don't show whether spin–orbit coupling has inverted the bands.", "With spin–orbit coupling a gap in r²SCAN is usually too narrow, unless the bands are inverted, so it needn't be nearer the real one than the gap without.", "r²SCAN can choose the wrong magnetic order, or give one to a crystal that really has none."], "values": {"filled_shells": {"Am 6d": {"electrons_per_atom": 1.1, "centre_eV": -4.79, "lower_mark_eV": -6.7, "upper_mark_eV": -3.0}, "Am 5f": {"electrons_per_atom": 6.2, "centre_eV": -0.54, "lower_mark_eV": -2.2, "upper_mark_eV": -0.1}, "Si 3p": {"electrons_per_atom": 0.9, "centre_eV": -5.78, "lower_mark_eV": -6.3, "upper_mark_eV": -4.4}, "O 2p": {"electrons_per_atom": 5.0, "centre_eV": -4.18, "lower_mark_eV": -6.6, "upper_mark_eV": -2.7}}, "shares_within_0.3_eV_of_the_valence_band_top_percent": {"Am 5f": 92, "O 2p": 6, "the rest": 1}, "shares_within_0.3_eV_of_the_conduction_band_bottom_percent": {"Am 5f": 88, "O 2p": 9, "Am 6d": 2, "the rest": 2}, "shares_of_the_highest_filled_state_percent": {"Am 5f": 87, "O 2p": 11, "the rest": 1}, "shares_of_the_lowest_empty_state_percent": {"Am 5f": 90, "O 2p": 6, "Am 6d": 1, "Si 3p": 1, "the rest": 2}}, "structure": {"cell": {"a": 5.542, "b": 6.289, "c": 11.079, "beta": 112.52}, "sites": [["Li", "4e", 0.0698, 0.1341, 0.4281], ["Am", "4e", 0.4482, 0.6231, 0.6485], ["Si", "4e", 0.0875, 0.6529, 0.3572], ["O", "4e", 0.1715, 0.6614, 0.9685], ["O", "4e", 0.2154, 0.065, 0.9417], ["O", "4e", 0.2276, 0.1406, 0.2204], ["O", "4e", 0.2271, 0.6611, 0.2507]], "relaxed_in": "r²SCAN", "starting_structure": "a guess, made by putting other elements into another crystal's structure, with its cell estimated from like compounds, by learned potentials and a fit to DFT's volumes"}, "ground_state": {"method": "r²SCAN", "program": "our DFT code", "energy_above_hull_meV_per_atom": 12, "magnetic_order": "antiferromagnetic"}, "run_times": {"this_property": ["Our DFT code, r²SCAN single point with density of states (28 atoms, 90 k-points, 540-point k-mesh for the density of states, spin-polarised): 4.8 min on 16 vCPUs (Intel Xeon)."]}}